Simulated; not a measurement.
{"formula": "HfZn2Al3", "space_group": "Cmmm", "property": "Bader charges", "method": {"name": "r²SCAN, with Bader's analysis of the density", "program": "our DFT code", "known_error": "In our tests on over 100 crystals, our DFT code's and VASP's mean charges of an element differed by 0.01 e in the median, and by about 0.3 e at most, in perchlorates, where our DFT code's match a calculation with all the electrons."}, "notes": ["Sites are numbered by element in the order of the structure's list, and are given only where an element's atoms differ by 0.05 e or more.", "A Bader charge is not an oxidation state: in a salt it's usually smaller, and in an alloy it also counts how the atoms share the space.", "Our own script averages the atoms' charges, and gives any maximum of the density on a bond between two like atoms of a non-metal or metalloid to those atoms.", "Electrons between the atoms, as in an electride, count as an atom's unless the density has a maximum there.", "The values leave out spin–orbit coupling."], "structure": {"cell": {"a": 3.986, "b": 12.167, "c": 3.967}, "sites": [["Hf", "2a", 0, 0, 0], ["Zn", "4i", 0, 0.3284, 0], ["Al", "2c", 0.5, 0, 0.5], ["Al", "4j", 0, 0.1709, 0.5]], "relaxed_in": "r²SCAN", "starting_structure": "a calculated one from the Alexandria database"}, "values": {"mean_charges_e": {"Hf": 0.85, "Zn": -0.53, "Al": 0.07}, "charges_of_unlike_sites_e": {"Al1": 0.0, "Al2": 0.1}, "mean_basin_volumes_Å3": {"Hf": 16.5, "Zn": 16.7, "Al": 15.4}}, "ground_state": {"method": "r²SCAN", "program": "our DFT code", "energy_above_hull_meV_per_atom": 64, "magnetic_order": "none"}, "run_times": {"this_property": ["Our DFT code, r²SCAN single point with Bader charges (6 atoms, 972 k-points): 18 s on 4 vCPUs (AMD EPYC)."]}}